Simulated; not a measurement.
{"material": "amorphous LaAlO₃", "defect": "Zr in place of La", "method": "These results are calculated by density functional theory, in the hybrid HSE06 unless a key names another functional. The film is modelled by 6 periodic cells, with no surface, which were chosen from 8 for a low energy and a wide gap. First the learned potential PET-MAD-S 1.6 quenched them from the melt at about 60 K/ps, with springs to keep hot anions from pairing. r²SCAN then aged each by keeping whichever of over 100 local disturbances lowered it, and r²SCAN+rVV10 relaxed it to zero stress. Plain r²SCAN then relaxed its atoms once more. Each site is a random La atom of a cell. The film only relaxes about the defect, and isn't melted or annealed with it, so an impurity that was there during growth may be bonded otherwise. Our plane-wave PAW DFT code relaxed each charge at fixed volume and spin, first in r²SCAN (500 eV) from distorted starts and from the neighbouring charges' structures, and then in HSE06 (450 eV) from the best of those, at the k-point (¼, ¼, ¼), with Γ too for the band edges. Spin–orbit coupling and zero-point motion are left out. Charged cells have Kumagai and Oba's correction, and vertical levels that of Gake et al., both in our own code, with the film's dielectric constants from perturbation theory in r²SCAN, at Γ in one to three of its cells.", "known_error": "In our tests, mostly on vacancies, H and main-group guests in oxides and nitrides, a site's thermodynamic level in HSE06 moved by 0.05 eV in VASP at the same structures (root mean square), by 0.2 in a cell four times as large, and by 0.2 with 60% more starts, which moved a mean of six sites by 0.1. Most hardly moved, and a few by 1 eV or more. Those starts moved HSE06's vertical levels by 0.4 eV, and formation energies in both HSE06 and r²SCAN by 0.2, apart from two sites in Si₃N₄. Where we compared them, HSE06's gaps of such cells lay from about 1.5 eV under measured ones (SiO₂ and AlN) to about 1 over (Nb₂O₅), so whether a level near an edge is in a real film's gap isn't settled.", "check_against_measurements": "In HSE06, eleven vertical levels in amorphous oxides were 0.9 eV from measured absorption, photoemission and detrapping energies (root mean square), which misses our bar of 0.6, though an absorption also has the attraction that these leave out. The error in a change was 1.2 eV, against 2.1 for predicting none. HSE06's thermodynamic levels in two silicate glasses failed against redox potentials in melts: under 80% of pairs were in order, and changes were worse than predicting none. A melt compensates each charge and these cells don't, and the errors follow the defect's charge, by about 1 eV for each unit.", "definitions": "A level is the Fermi level at which two relaxed charges are equal in energy, whatever barrier lies between them. A vertical level keeps the atoms of its first charge, and has no attraction between electron and hole. Each method's edges are its own highest filled and lowest empty levels of the same cell with nothing added. They can be tail states, and they and the film's own traps can lie on the miscoordinated atoms that a fast quench leaves. U is the level at which a charge gains an electron less that at which it loses one. It is given only at sites where every carrier is on or beside the defect, and the spin on the Zr changes in both steps with no bond between anions made or broken, so its mean needn't be the difference of the mean levels. A carrier counts as spread if under about half of it lies in a sphere of 15 atoms' volume. So small a cell can't hold a shallow, hydrogen-like state. A state with no unpaired electron is spin-restricted. Each method has its own state of each charge, which is the lowest that it found, except that one with a spread carrier has to be 0.7 eV lower to count, and one with a carrier trapped elsewhere 0.5 eV. Charges that weren't tried can be lower, as the film itself can trap further carriers. A bond is any contact within 0.45 Å of the covalent radii's sum that no third atom bridges at over 80°. Formation energies have the Fermi level at the method's own valence edge, and exchange atoms with ω-Zr and double hcp La. They leave out what the glass itself gained, where undoing the defect shows a gain. If the Zr held all the change, its formal valence would be the charge plus 3.", "charges_tried": ["+1", "0", "−1"], "sites": 6, "levels": [{"charges": "+1/0", "above_valence_edge_in_hse06_ev": {"mean": 4.48, "standard_deviation": 0.2, "sites": 6}, "below_conduction_edge_in_hse06_ev": {"mean": 0.79, "standard_deviation": 0.2, "sites": 6}, "above_valence_edge_by_site_in_hse06_ev": [4.26, 4.46, 4.48, 4.57, 4.8, 4.28], "above_valence_edge_where_all_carriers_are_on_or_beside_the_defect_in_hse06_ev": {"mean": 4.52, "standard_deviation": 0.19, "sites": 5}, "above_valence_edge_in_r2scan_ev": {"mean": 3.67, "standard_deviation": 0.17, "sites": 6}, "notes_on_hse06": ["At 1 of the 6 sites a carrier lies mainly on the film's atoms beyond the defect's first neighbours at charge 0, in a trap that the film has anyway or that the defect made."]}, {"charges": "0/−1", "above_valence_edge_in_hse06_ev": {"mean": 4.78, "standard_deviation": 0.28, "sites": 6}, "below_conduction_edge_in_hse06_ev": {"mean": 0.49, "standard_deviation": 0.3, "sites": 6}, "above_valence_edge_by_site_in_hse06_ev": [5.07, 4.85, 5.03, 4.44, 4.86, 4.42], "above_valence_edge_where_all_carriers_are_on_or_beside_the_defect_in_hse06_ev": {"mean": 4.72, "standard_deviation": 0.27, "sites": 5}, "above_valence_edge_in_r2scan_ev": {"mean": 3.99, "standard_deviation": 0.25, "sites": 6}, "notes_on_hse06": ["At 1 of the 6 sites a carrier lies mainly on the film's atoms beyond the defect's first neighbours at charge 0 and −1, in a trap that the film has anyway or that the defect made."]}, {"charges": "+1/−1", "above_valence_edge_in_hse06_ev": {"mean": 4.63, "standard_deviation": 0.17, "sites": 6}, "below_conduction_edge_in_hse06_ev": {"mean": 0.64, "standard_deviation": 0.19, "sites": 6}, "above_valence_edge_by_site_in_hse06_ev": [4.67, 4.65, 4.75, 4.5, 4.83, 4.35], "above_valence_edge_where_all_carriers_are_on_or_beside_the_defect_in_hse06_ev": {"mean": 4.62, "standard_deviation": 0.19, "sites": 5}, "above_valence_edge_in_r2scan_ev": {"mean": 3.83, "standard_deviation": 0.15, "sites": 6}, "notes_on_hse06": ["At 1 of the 6 sites a carrier lies mainly on the film's atoms beyond the defect's first neighbours at charge −1, in a trap that the film has anyway or that the defect made."]}], "vertical_levels": [{"from_charge": "+1", "to_charge": "0", "above_valence_edge_in_hse06_ev": {"mean": 5.46, "standard_deviation": 0.16, "sites": 2}, "below_conduction_edge_in_hse06_ev": {"mean": -0.2, "standard_deviation": 0.08, "sites": 2}, "above_valence_edge_by_site_in_hse06_ev": [null, null, 5.58, null, null, 5.35], "notes_on_hse06": ["At 4 of the 6 sites there is no value, as a carrier lay away from the defect, the orbital nearest the gap wasn't the defect's, the changed state wasn't found on it, or a calculation failed. The mean leaves such sites out.", "At 2 of the 6 sites it lies within the conduction band."]}, {"from_charge": "0", "to_charge": "+1", "above_valence_edge_in_hse06_ev": {"mean": 2.91, "standard_deviation": 0.37, "sites": 5}, "below_conduction_edge_in_hse06_ev": {"mean": 2.37, "standard_deviation": 0.43, "sites": 5}, "above_valence_edge_by_site_in_hse06_ev": [null, 2.77, 3.19, 2.33, 3.24, 3.03], "notes_on_hse06": ["At 1 of the 6 sites there is no value, as a carrier lay away from the defect, the orbital nearest the gap wasn't the defect's, the changed state wasn't found on it, or a calculation failed. The mean leaves such sites out."]}, {"from_charge": "0", "to_charge": "−1", "above_valence_edge_in_hse06_ev": {"mean": 5.49, "sites": 1}, "below_conduction_edge_in_hse06_ev": {"mean": -0.12, "sites": 1}, "above_valence_edge_by_site_in_hse06_ev": [null, null, null, 5.49, null, null], "notes_on_hse06": ["At 5 of the 6 sites there is no value, as a carrier lay away from the defect, the orbital nearest the gap wasn't the defect's, the changed state wasn't found on it, or a calculation failed. The mean leaves such sites out.", "At 1 of the 6 sites it lies within the conduction band."]}, {"from_charge": "−1", "to_charge": "0", "above_valence_edge_in_hse06_ev": {"mean": 3.31, "standard_deviation": 0.76, "sites": 5}, "below_conduction_edge_in_hse06_ev": {"mean": 1.97, "standard_deviation": 0.73, "sites": 5}, "above_valence_edge_by_site_in_hse06_ev": [null, 3.46, 3.93, 3.39, 3.76, 2.02], "notes_on_hse06": ["At 1 of the 6 sites there is no value, as a carrier lay away from the defect, the orbital nearest the gap wasn't the defect's, the changed state wasn't found on it, or a calculation failed. The mean leaves such sites out."]}], "u_by_charge_in_hse06_ev": {"0": {"mean": 0.2, "standard_deviation": 0.27, "sites": 5}}, "states_in_hse06": [{"charge": "+1", "sites_where_it_is_the_lowest_of_the_charges_tried_somewhere_in_the_gap": 6, "sites_by_unpaired_electrons": {"0": 6}, "bonds_of_the_added_Zr": {"O": {"mean_number": 5.7, "mean_length_angstrom": 2.14}}, "formation_energy_in_r2scan_ev": {"mean": -1.69, "standard_deviation": 0.55, "sites": 6}}, {"charge": "0", "sites_by_where_its_carriers_lie": {"on or beside the defect": 5, "some trapped elsewhere in the film": 1}, "sites_where_it_is_the_lowest_of_the_charges_tried_somewhere_in_the_gap": 5, "sites_by_unpaired_electrons": {"1": 6}, "sites_by_element_with_most_spin": {"Zr": 5, "La": 1}, "the_guests_spin_and_bonds_are_of": "the 5 of these sites with no carrier elsewhere", "spin_on_the_added_Zr_where_the_state_has_unpaired_electrons": {"mean": 0.6, "standard_deviation": 0.09, "sites": 5}, "bonds_of_the_added_Zr": {"O": {"mean_number": 5.0, "mean_length_angstrom": 2.18}}, "formation_energy_in_r2scan_ev": {"mean": 1.98, "standard_deviation": 0.62, "sites": 6}}, {"charge": "−1", "sites_by_where_its_carriers_lie": {"on or beside the defect": 5, "some trapped elsewhere in the film": 1}, "sites_where_it_is_the_lowest_of_the_charges_tried_somewhere_in_the_gap": 6, "sites_by_unpaired_electrons": {"0": 5, "2": 1}, "sites_by_element_with_most_spin": {"La": 1}, "the_guests_spin_and_bonds_are_of": "the 5 of these sites with no carrier elsewhere", "bonds_of_the_added_Zr": {"O": {"mean_number": 4.6, "mean_length_angstrom": 2.16}, "La": {"mean_number": 0.2, "mean_length_angstrom": 3.66}}, "formation_energy_in_r2scan_ev": {"mean": 5.97, "standard_deviation": 0.45, "sites": 6}}], "film": {"cells": 6, "atoms_in_a_cell": {"Al": 21, "La": 21, "O": 63}, "atoms_of_all_its_cells_by_number_of_bonds_in_r2scan": {"Al": {"4": 109, "5": 17}, "La": {"5": 3, "6": 33, "7": 62, "8": 23, "9": 5}, "O": {"3": 127, "4": 239, "5": 12}}, "density_in_r2scan_rvv10_g_per_cm3": 4.96, "static_dielectric_constant_in_r2scan": 16.1, "electronic_dielectric_constant_in_r2scan": 3.51, "gap_in_hse06_ev": 5.27, "gap_in_r2scan_ev": 4.18, "cells_found_to_trap_one_hole_stably_with_nothing_added_in_hse06": "6 of 6", "level_of_that_hole_above_valence_edge_in_hse06_ev": {"mean": 0.91, "standard_deviation": 0.12, "sites": 6}, "cells_found_to_trap_one_electron_stably_with_nothing_added_in_hse06": "6 of 6", "level_of_that_electron_above_valence_edge_in_hse06_ev": {"mean": 4.81, "standard_deviation": 0.15, "sites": 6}}, "run_times": ["a batch of r²SCAN relaxations in our DFT code, 89 runs (105 atoms): 17 to 705 s each on 16 vCPUs (AMD EPYC, Intel Xeon).", "a batch of r²SCAN single points in our DFT code, 6 runs (105 atoms): 11 to 14 s each on 16 vCPUs (AMD EPYC).", "a batch of HSE06 relaxations in our DFT code, 33 runs (105 atoms): 91 to 2,127 s each on 16 vCPUs (AMD EPYC, Intel Xeon).", "a batch of HSE06 single points in our DFT code, 11 runs (105 atoms): 31 to 734 s each on 16 vCPUs (AMD EPYC)."]}